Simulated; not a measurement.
{"formula": "CaGa2O4", "space_group": "P2_1/c", "property": "point defect", "of": {"defect": "Cl on O's site", "site": ["O", "4e", 0.029, 0.5285, 0.825]}, "method": {"name": "r²SCAN supercell at one k-point, searched from several starting structures in PBEsol, relaxed in VASP, given its energies by single points in our DFT code, corrected for its size, and set against HSE06's band edges", "program": "VASP 6.6.1 for the supercells' structures, with our DFT code for their energies, our DFT code for the band edges and the permittivity, and pydefect 0.10.1 for the correction", "known_error": "Twenty donors' levels were 0.15 eV from measured ones on average, but the seven deeper than 0.1 eV were 0.4 off and the worst 1.4; formation energies were 0.5 eV off for Schottky and Frenkel pairs, nearly all in halides, and a like calculation of neutral oxygen vacancies was 0.8 eV off. All those tests but the oxygen vacancies' had VASP's energies for the supercells, and not our DFT code's. The cells weren't relaxed again in our DFT code, which would usually change the energies only slightly."}, "notes": ["The remaining notes are on the crystal's structure and ground state.", "The gap in r²SCAN is typically 20 to 30% too narrow, by our tests."], "caution": "Some of these results are doubtful; see the notes after them.", "values": {"host_band_gap_eV": 4.88, "stable_charges": null, "transition_levels": [{"charges": "+1/0", "above_valence_band_eV": null, "below_conduction_band_eV": null}, {"charges": "0/-1", "above_valence_band_eV": null, "below_conduction_band_eV": null}], "formation_energy_with_fermi_level_at_valence_band_top_eV": {"+1": -1.75, "0": null, "-1": 7.22}, "formation_energy_with_fermi_level_in_mid_gap_eV": 0.69, "growth_for_these_energies": {"favours_the_defect": "most", "chemical_potentials_from_elements_at_0_K_eV": {"Cl": -2.62, "O": -3.4}, "in_equilibrium_with": ["solid Ca₃Ga₄O₉ from the Materials Project", "solid GaO from our own calculations", "solid Ca₆Ga₇O₁₆Cl (structure by analogy)"]}, "unpaired_electrons": {"+1": 0, "0": 1, "-1": 0}}, "structure": {"cell": {"a": 7.967, "b": 8.807, "c": 10.588, "beta": 94.86}, "sites": [["Ca", "4e", -0.0009, 0.2127, 0.1297], ["Ca", "4e", 0.4615, 0.236, 0.1468], ["Ga", "4e", 0.1749, 0.554, 0.1392], ["Ga", "4e", 0.2356, 0.059, 0.3698], ["Ga", "4e", 0.2898, 0.6096, 0.6177], ["Ga", "4e", 0.3011, 0.0951, 0.8907], ["O", "4e", 0.029, 0.5285, 0.825], ["O", "4e", 0.1362, 0.7426, 0.0702], ["O", "4e", 0.2085, 0.0703, 0.044], ["O", "4e", 0.2317, 0.2454, 0.2856], ["O", "4e", 0.2753, 0.0848, 0.5411], ["O", "4e", 0.2752, 0.587, 0.303], ["O", "4e", 0.3723, 0.5633, 0.7819], ["O", "4e", 0.4871, 0.6639, 0.5525]], "relaxed_in": "r²SCAN", "starting_structure": "a measured one from the Crystallography Open Database"}, "ground_state": {"method": "r²SCAN", "program": "our DFT code", "energy_above_hull_meV_per_atom": 1, "magnetic_order": "none"}, "notes_on_the_results": {"notes": ["Charges from +1 to −1 were calculated, in a supercell of 112 atoms whose images lie 11.9 Å apart. There, at one mean-value k-point, away from Γ, VASP relaxed 14 defect structures with PBEsol, and then, with r²SCAN, the best at each charge that the defect held. A relaxation stops, often at its first step in the second functional, once it is predicted to gain under 4 meV more in the first or 8 meV in the second, and that gain is counted. One that runs out of steps may have up to 50 meV left. The size correction (after Kumagai and Oba) uses a static permittivity of 9.2 to 11.5 by axis. Of three sites it is on the one that is lowest at a charge of +1, by 0.20 and 0.32 eV in PBEsol. Its other charges were started only there, and on another site its levels may differ. Of the eight sites that O has, only three were calculated.", "Aligned by the mean electrostatic potential, HSE06's valence-band top lies 0.77 eV below r²SCAN's, and its conduction-band bottom 0.35 eV above r²SCAN's, whose gap is 3.76 eV with the supercell's settings. Unless it is said below, a deep level stays put while those edges move, so its depth changes by that edge's shift.", "The formation energies and levels are from single points in our DFT code with r²SCAN, at the same k-point, on the structures that VASP relaxed: the perfect cell's and the defect's at charges of +1, 0 and −1, and also as the trapped electron distorts it. The elements' energies are our DFT code's too, as the chemical potentials are. The structures, the spins, the orbitals that decide which states count and the relaxation that follows a capture are VASP's. So are r²SCAN's own gap and band edges above.", "The charges' crossing (+1/−1) lies 4.48 eV above the valence-band top.", "At a charge of +1, it has 2 Ga at 2.31 to 2.70 Å and 2 Ca at 2.77 to 3.02 Å, where O had 2 Ga at 1.85 Å and 2 Ca at 2.34 to 2.96 Å, and one Ga atom has moved 0.9 Å away from the defect's site. At a charge of −1, it has 1 Ga at 2.28 Å and 2 Ca at 2.68 to 2.82 Å, where O had 2 Ga at 1.85 Å and 2 Ca at 2.34 to 2.96 Å (of which 1 Ga is now 3.48 Å away), and one Ga atom has moved 1.5 Å away from the defect's site. At a charge of 0 the defect has the localised electron. 41% of its orbital is on one Ga, with 40% in all on four O nearby. The Ga's 3 bonds to O, of 1.81 to 1.84 Å, lengthen by between 0.05 and 0.10 Å, and its bond to Cl, of 2.31 Å, lengthens by 0.74 Å. The Ga moves 0.82 Å relative to those neighbours.", "These energies put the crystal 1 meV per atom above its competing phases of other formulas, which is within the functional's error, so it is taken as level with them, which narrows the chemical potentials' range or fixes them.", "The following capture's numbers are only for information, and aren't settled, since the energy of one of its two charges isn't. At a charge of 0 the defect can capture a hole from the valence-band top, which frees 4.17 eV. The atoms then move, by 9.1 amu^½ Å in mass-weighted distance, and give 1.86 eV to phonons, so the emission peaks at 2.31 eV. Of that relaxation, 0.36 eV is the correction for the cell's size, mostly for the ions' polarisation beyond it. The motion and its forces are only those within the cell. By the forces that set off that motion, the phonons' mean energy is 45 meV, and so the Huang–Rhys factor is 42. That makes the band 0.68 eV wide at half its height in the cold, and 0.81 eV at 300 K. The two states' parabolas cross 0.71 eV up, which is the classical barrier to capture without light. Any error in HSE06's gap passes into these energies.", "At a charge of 0 the electron is loosely trapped. In our tests such ones came out up to 1.1 eV deeper than in HSE06, so that charge's energy and levels aren't settled.", "These numbers aren't settled, and are only for information. The charges that came out stable are +1, 0 and −1. With the Fermi level at the valence-band top, the formation energy came out at 2.42 eV at a charge of 0. A localised carrier's energy is from an orbital of the distorted cell without it, and moves with its band edge from r²SCAN to HSE06. Counted from the valence-band top, the runs put the level (+1/0) at 4.17 eV and the level (0/−1) at 4.80 eV.", "Cl₂ and O₂ are taken as no richer than at 1000 K and 1 bar, and all else is at 0 K. With the Fermi level less than 1.75 eV above the valence-band top its energy is below zero, so it would form until it had pushed the Fermi level back. The supercell's shape and volume were held, and the strain around this Cl reaches its images, so the formation energies may be too high or too low.", "Only the nearest neighbours are listed, so longer bonds may be left out. HSE06 often makes so wide a gap too narrow, by a few tenths of an eV or, in the widest, by over 2 eV, so levels may lie further from one edge or both than is given, and one just inside the true gap may be missed. The edges' error also passes into the formation energies of charged states, and of those with a shallow or localised carrier.", "Another form of this crystal is 3 meV per atom lower, so this one may be unstable to a distortion that this supercell can't hold."]}, "run_times": {"this_property": ["Our DFT code, r²SCAN single point (56 atoms, 18 k-points): 14 s on 16 vCPUs (AMD EPYC).", "Our DFT code, r²SCAN single point, 5 runs (112 atoms, 1 k-point): from 40 s to 3.0 min (spin-polarised) on 4 vCPUs (Intel Xeon), summing to 8.1 min.", "Our DFT code, HSE06 single point (56 atoms, 8 k-points): 2.6 min on 32 vCPUs (AMD EPYC).", "Our DFT code, r²SCAN single point with band energies (56 atoms, 36 k-points, bands at 4 k-points): 22 s on 16 vCPUs (AMD EPYC).", "Our DFT code, r²SCAN single point with band energies (56 atoms, 36 k-points, bands at 12 k-points): 2.9 min on 4 vCPUs (Intel Xeon).", "Our DFT code, r²SCAN DFPT Γ-point phonons, permittivity and Born charges with their ground state (56 atoms, 18 k-points, further k-points of its own for the field's response): 12 min on 16 vCPUs (AMD EPYC).", "pydefect, finite-size charge corrections, 17 runs: 2 to 4 s each on 4 vCPUs, summing to 45 s.", "Its runs, timed or not, include those on the perfect crystal, and any on an element, but not those behind its hull of competing phases."]}}